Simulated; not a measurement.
{"formula": "V7(PO4)6", "space_group": "P-1", "property": "band gap and magnetic moments under pressure", "method": {"name": "r²SCAN+U (U = 1 eV on V), from cells of slightly less and more volume with the shape and atoms relaxed, at 0 K", "program": "dft", "known_error": "In our tests of r²SCAN on nine mostly stiff crystals without moments, the gap's dE/d ln V was on average 1.0 eV from the measured one and its dE/dP 7 meV per GPa, though a soft crystal's error per GPa can be many times that, and those tests say nothing of a magnet's slopes."}, "notes": ["The remaining notes are on the crystal's structure and ground state.", "In our tests on oxides, the gap in r²SCAN with a U missed measured ones by 0.5 eV on average, and was about as often too wide as too narrow.", "r²SCAN+U can choose the wrong magnetic order, or give one to a crystal that really has none."], "caution": "Some of these results are doubtful; see the notes after them.", "structure": {"cell": {"a": 6.398, "b": 8.084, "c": 9.267, "alpha": 106, "beta": 108.43, "gamma": 101.95}, "sites": [["V", "1a", 0, 0, 0], ["V", "2i", 0.0454, 0.7127, 0.5205], ["V", "2i", 0.2746, 0.8107, 0.2829], ["V", "2i", 0.3908, 0.4646, 0.1172], ["P", "2i", 0.0956, 0.593, 0.8367], ["P", "2i", 0.2254, 0.142, 0.7686], ["P", "2i", 0.3982, 0.2418, 0.3725], ["O", "2i", 0.0149, 0.1781, 0.6586], ["O", "2i", 0.0684, 0.5464, 0.6556], ["O", "2i", 0.1309, 0.7868, 0.929], ["O", "2i", 0.1231, 0.5327, 0.1644], ["O", "2i", 0.2088, 0.945, 0.7051], ["O", "2i", 0.2262, 0.1985, 0.9437], ["O", "2i", 0.2471, 0.2862, 0.4659], ["O", "2i", 0.2737, 0.05, 0.2389], ["O", "2i", 0.3057, 0.5335, 0.9167], ["O", "2i", 0.3664, 0.7514, 0.5027], ["O", "2i", 0.4534, 0.2615, 0.773], ["O", "2i", 0.4506, 0.3739, 0.2893]], "relaxed_in": "r²SCAN+U (U = 1 eV on V)", "starting_structure": "a calculated one from the Materials Project"}, "values": {"gap_slope_with_pressure_meV_per_GPa": -4.2, "gap_slope_with_log_volume_eV": 0.52, "least_direct_gap_slope_with_log_volume_eV": 0.32, "log_moment_slope_with_log_volume": 0.07, "hydrostatic_bulk_modulus_GPa": 123}, "ground_state": {"method": "r²SCAN+U", "program": "dft", "energy_above_hull_meV_per_atom": 11, "band_gap_eV": 0.29, "magnetic_order": "antiferromagnetic"}, "notes_on_the_results": {"notes": ["With 1% less and more volume (steps of 0.01 in ln V), and the shape and atoms relaxed, in the same magnetic order, the pressure changes by +1.23 and −1.24 GPa, which is a bulk modulus of 123 GPa. Each 1% of volume changes a by 0.19%, b by 0.25% and c by 0.50%, and the angles too.", "The r²SCAN+U gap changes by −6 meV when squeezed and by +4 meV when stretched, so dE/d ln V is 0.52 eV and dE/dP is −4.2 meV per GPa.", "The least direct gap changes by −3 meV when squeezed and by +4 meV when stretched, so its dE/d ln V is 0.32 eV and its dE/dP is −2.6 meV per GPa.", "The integral of the spin density's size, which is 0.47 μB per atom, changes by −0.06% when squeezed and by +0.08% when stretched, so d ln m/d ln V is 0.07.", "A slope of under 1 eV in the volume is within the method's error, so even its sign is unsure."]}, "run_times": {"this_property": ["r²SCAN+U relaxation in a fixed cell, 11 runs (74 atoms, 48 k-points, spin-polarised): from 4.8 min (2 steps) to 10 min (6 steps) on 16 vCPUs, summing to 76 min.", "r²SCAN+U single point with band energies, 3 runs (74 atoms, 48 k-points, bands at 130 k-points, spin-polarised): 3.8 to 4.9 min each on 16 vCPUs, summing to 13 min.", "Together these used 24 vCPU-hours."]}}